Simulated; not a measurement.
{"formula": "TlTiO(PO4)", "space_group": "Pnna", "property": "Bader charges", "method": {"name": "r²SCAN, with Bader's analysis of the density", "program": "our DFT code", "known_error": "In our tests on over 100 crystals, our DFT code's and VASP's mean charges of an element differed by 0.01 e in the median, and by about 0.3 e at most, in perchlorates, where our DFT code's match a calculation with all the electrons."}, "notes": ["Sites are numbered by element in the order of the structure's list, and are given only where an element's atoms differ by 0.05 e or more.", "A Bader charge is not an oxidation state: in a salt it's usually smaller, and in an alloy it also counts how the atoms share the space.", "Our own script averages the atoms' charges, and gives any maximum of the density on a bond between two like atoms of a non-metal or metalloid to those atoms.", "The values leave out spin–orbit coupling.", "The remaining notes are on the crystal's structure and ground state.", "The gap in r²SCAN is typically 20 to 30% too narrow, by our tests."], "values": {"mean_charges_e": {"Tl": 0.85, "Ti": 2.4, "P": 3.88, "O": -1.43}, "charges_of_unlike_sites_e": {"O1": -1.48, "O2": -1.13, "O3": -1.51, "O4": -1.5, "O5": -1.52}, "mean_basin_volumes_Å3": {"Tl": 28.8, "Ti": 6.9, "P": 2.8, "O": 14.5}}, "structure": {"cell": {"a": 12.954, "b": 10.52, "c": 6.503}, "sites": [["Tl", "8e", 0.1449, 0.1437, 0.4535], ["Ti", "4a", 0, 0, 0], ["Ti", "4d", 0.8806, 0.25, 0.25], ["P", "4c", 0.25, 0, 0.9172], ["P", "4d", 0.4311, 0.25, 0.25], ["O", "8e", 0.0034, 0.1357, 0.7914], ["O", "8e", 0.0275, 0.6231, 0.7041], ["O", "8e", 0.1352, 0.7213, 0.0599], ["O", "8e", 0.1531, 0.0183, 0.0525], ["O", "8e", 0.2371, 0.6187, 0.7185]], "relaxed_in": "r²SCAN", "starting_structure": "a calculated one from the Materials Project"}, "ground_state": {"method": "r²SCAN", "program": "our DFT code", "energy_above_hull_meV_per_atom": 0, "magnetic_order": "none"}, "run_times": {"this_property": ["Our DFT code, r²SCAN single point with Bader charges (64 atoms, 54 k-points): 74 s on 16 vCPUs (Intel Xeon)."]}}